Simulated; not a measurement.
{"formula": "C18H12CuKN2O2", "space_group": "P-1", "property": "Bader charges", "method": {"name": "r²SCAN+rVV10, with Bader's analysis of the density", "program": "our DFT code", "known_error": "In our tests on over 100 crystals, our DFT code's and VASP's mean charges of an element differed by 0.01 e in the median, and by about 0.3 e at most, in perchlorates, where our DFT code's match a calculation with all the electrons."}, "notes": ["Sites are numbered by element in the order of the structure's list, and are given only where an element's atoms differ by 0.05 e or more.", "A Bader charge is not an oxidation state: in a salt it's usually smaller, and in an alloy it also counts how the atoms share the space.", "Our own script averages the atoms' charges, and gives any maximum of the density on a bond between two like atoms of a non-metal or metalloid to those atoms.", "The remaining notes are on the crystal's structure and ground state.", "r²SCAN binds monovalent Cu in oxides too weakly against divalent Cu and the metal, by about 0.1 eV for each Cu atom in our test against measurement. So it makes Cu₂O unstable against CuO and Cu, though the real one is stable.", "r²SCAN+rVV10 puts Cu's and Ag's filled d levels too high, so such a compound's gap is typically 0.6 to 1.1 eV too narrow, and can close."], "values": {"mean_charges_e": {"K": 0.87, "Cu": 0.76, "C": 0.17, "O": -1.28, "N": -1.32, "H": 0.05}, "charges_of_unlike_sites_e": {"C1": -0.04, "C2": -0.08, "C3": -0.05, "C4": 0.73, "C5": -0.01, "C6": 0.44, "C7": 0.56, "C8": -0.02, "C9": -0.05, "C10": -0.06, "C11": -0.09, "C12": -0.03, "C13": -0.03, "C14": 0.57, "C15": -0.04, "C16": 0.43, "C17": 0.73, "C18": -0.01}, "mean_basin_volumes_Å3": {"K": 19.9, "Cu": 16.2, "C": 10.3, "O": 15.7, "N": 12.8, "H": 6.8}}, "structure": {"cell": {"a": 7.269, "b": 10.277, "c": 10.845, "alpha": 72.31, "beta": 71.39, "gamma": 80.5}, "sites": [["K", "2i", 0.2396, 0.0781, 0.4853], ["Cu", "2i", 0.3267, 0.8218, 0.3399], ["C", "2i", 0.0066, 0.4455, 0.7635], ["C", "2i", 0.0423, 0.309, 0.266], ["C", "2i", 0.08, 0.4433, 0.1878], ["C", "2i", 0.0841, 0.7184, 0.603], ["C", "2i", 0.1357, 0.4671, 0.6315], ["C", "2i", 0.1723, 0.603, 0.5508], ["C", "2i", 0.1848, 0.9974, 0.1186], ["C", "2i", 0.1839, 0.1114, 0.0081], ["C", "2i", 0.2372, 0.3593, 0.5756], ["C", "2i", 0.297, 0.7354, 0.8984], ["C", "2i", 0.3047, 0.8523, 0.789], ["C", "2i", 0.3172, 0.207, 0.9698], ["C", "2i", 0.36, 0.3895, 0.4463], ["C", "2i", 0.3831, 0.5264, 0.3721], ["C", "2i", 0.415, 0.7129, 0.9815], ["C", "2i", 0.4416, 0.0717, 0.1556], ["C", "2i", 0.4325, 0.9531, 0.7591], ["C", "2i", 0.4501, 0.1908, 0.0452], ["O", "2i", 0.1227, 0.8418, 0.5277], ["O", "2i", 0.4491, 0.0623, 0.6574], ["N", "2i", 0.2949, 0.6311, 0.4221], ["N", "2i", 0.3111, 0.9762, 0.1896], ["H", "2i", -0.0247, 0.342, 0.8238], ["H", "2i", 0.0819, 0.9201, 0.1507], ["H", "2i", 0.0763, 0.123, 0.9552], ["H", "2i", 0.1077, 0.2235, 0.224], ["H", "2i", 0.1798, 0.4583, 0.0867], ["H", "2i", 0.194, 0.6615, 0.9166], ["H", "2i", 0.21, 0.8643, 0.726], ["H", "2i", 0.2243, 0.2544, 0.6382], ["H", "2i", 0.3179, 0.2961, 0.8846], ["H", "2i", 0.4075, 0.6219, 0.0655], ["H", "2i", 0.4472, 0.3109, 0.4002], ["H", "2i", 0.4797, 0.5512, 0.2702]], "relaxed_in": "r²SCAN+rVV10", "starting_structure": "a measured one from the Crystallography Open Database"}, "ground_state": {"method": "r²SCAN+rVV10", "program": "our DFT code", "energy_above_hull_meV_per_atom": 196, "magnetic_order": "none"}, "notes_on_the_results": {"notes": ["The remaining notes are on the crystal's structure and ground state.", "Its volume ends 6% smaller than in the measured structure from which it began. The calculation leaves out thermal and zero-point expansion."]}, "run_times": {"this_property": ["Our DFT code, r²SCAN+rVV10 single point with Bader charges (72 atoms, 60 k-points): 66 s on 16 vCPUs (AMD EPYC)."]}}